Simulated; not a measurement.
{"formula": "K4Ge2O[B4O8(OH)]2", "space_group": "C2/c", "property": "spin–orbit splittings at the band edges", "method": {"name": "r²SCAN with spin–orbit coupling", "program": "dft", "known_error": "In our tests on 11 semiconductors with no atom heavier than tellurium, r²SCAN's split-off energies were typically 5% under the measured ones (in Carrier and Wei, arXiv:cond-mat/0403409), while its gaps are usually too narrow, and its spin splittings have had only one test against measurement (Sakano et al., arXiv:1205.3005)."}, "notes": ["The bands, and so the gap, were made self-consistent with spin–orbit coupling, with no atom moved.", "The crystal has an inversion, which with time reversal keeps every level twofold, so no band's spins are split.", "Coordinates of k are in the reciprocal axes of the conventional cell.", "The remaining notes are on the crystal's structure and ground state.", "The gap in r²SCAN is typically 20 to 30% too narrow, by our tests."], "structure": {"cell": {"a": 12.112, "b": 6.809, "c": 19.9, "beta": 92.91}, "sites": [["K", "8f", 0.1338, 0.0884, 0.4867], ["K", "8f", 0.1394, 0.3285, 0.2978], ["Ge", "8f", 0.0233, 0.1427, 0.6746], ["H", "8f", 0.1015, 0.4314, 0.9264], ["B", "8f", 0.1072, 0.2016, 0.1143], ["B", "8f", 0.1183, 0.4575, 0.0271], ["B", "8f", 0.1505, 0.4707, 0.6461], ["B", "8f", 0.2042, 0.2248, 0.8502], ["O", "4e", 0, 0.9836, 0.25], ["O", "8f", 0.0296, 0.0362, 0.113], ["O", "8f", 0.0776, 0.3645, 0.1563], ["O", "8f", 0.0944, 0.2859, 0.8496], ["O", "8f", 0.1086, 0.2639, 0.0416], ["O", "8f", 0.1169, 0.473, 0.462], ["O", "8f", 0.1318, 0.3055, 0.6913], ["O", "8f", 0.1392, 0.4013, 0.575], ["O", "8f", 0.2199, 0.1314, 0.1361], ["O", "8f", 0.2306, 0.0326, 0.8412]], "relaxed_in": "r²SCAN", "starting_structure": "a calculated one from the Materials Project"}, "values": {"r²SCAN_gap_without_the_coupling_eV": 5.01, "r²SCAN_gap_with_the_coupling_eV": 5.01, "valence_top_at": "zone-boundary point k = (0.5, 0.5, 0)", "conduction_bottom_at": "Γ", "valence_spin_splitting_meV": 0, "valence_spin_splitting_coefficient_α_eV_Å": 0, "conduction_spin_splitting_meV": 0, "conduction_spin_splitting_coefficient_α_eV_Å": 0}, "ground_state": {"method": "r²SCAN", "program": "dft", "energy_above_hull_meV_per_atom": 0, "magnetic_order": "none"}, "notes_on_the_results": {"notes": ["Without the coupling, neither edge is a threefold level that lies clear of the other bands, so no split-off energy is given."]}, "run_times": {"this_property": ["r²SCAN+SOC single point with band energies (70 atoms, 12 k-points, with a search for the band edges over many further k-points): 97 s on 16 vCPUs (AMD EPYC)."]}}